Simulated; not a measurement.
{"formula": "CsK2Na3Cl6", "space_group": "C2/m", "property": "refractive index and optical absorption", "method": {"name": "r²SCAN+rVV10 by independent particles, moved to HSE06's gap, without excitons, local fields, phonons or spin–orbit coupling", "program": "dft", "known_error": "In our tests on 54 crystals with direct gaps over 1.2 eV, it missed the refractive index measured below the gap by 3% on average, while Abbe numbers were about a quarter too high, and absorption near the edge was often only half the measured."}, "notes": ["The onsets rest on HSE06's gap, which is too narrow in such halides, and leave out excitons, which lower a real edge and so take back part of that error. In our tests on five, that gap lay from 1.5 eV under the measured edge of absorption to 0.3 above it.", "The remaining notes are on the crystal's structure and ground state.", "The gap of a halide in r²SCAN+rVV10 is typically 25 to 35% too narrow, by our tests."], "values": {"refractive_index_at_long_wavelengths": 1.59, "electronic_permittivity": 2.52, "refractive_index_at_589_nm": 1.6, "birefringence_at_long_wavelengths": 0.006, "birefringence_at_589_nm": 0.007, "abbe_number": 49, "onset_of_direct_absorption_at_1_per_μm_eV": 6.34, "onset_above_band_gap_eV": 0.1, "onset_of_direct_absorption_at_10_per_μm_eV": 7.07, "direct_absorption_at_589_nm_per_μm": 0, "efficiency_of_an_ideal_solar_cell_0.5_μm_thick_by_direct_absorption_percent": 0.0}, "structure": {"cell": {"a": 18.741, "b": 4.195, "c": 8.674, "beta": 105.2}, "sites": [["Cs", "2a", 0, 0, 0], ["K", "4i", 0.3329, 0, 0.6656], ["Na", "2c", 0, 0, 0.5], ["Na", "4i", 0.3328, 0, 0.1735], ["Cl", "4i", 0.1619, 0, 0.5952], ["Cl", "4i", 0.1801, 0, 0.0727], ["Cl", "4i", 0.4923, 0, 0.2875]], "relaxed_in": "r²SCAN+rVV10", "starting_structure": "a calculated one from the Alexandria database"}, "ground_state": {"method": "r²SCAN+rVV10", "program": "dft", "energy_above_hull_meV_per_atom": 51, "magnetic_order": "none"}, "notes_on_the_results": {"notes": ["Every transition is moved up by 0.76 eV, which makes the least direct gap 6.24 eV, as in HSE06. That is also its band gap.", "The transition across r²SCAN+rVV10's least direct gap, at Γ, is allowed: its Kane energy 2|p|²/m is 1.69 eV, as a mean over polarisations. Another strong transition lies only 0.11 eV higher, and isn't counted.", "Some polarisation reaches 1 per μm at 6.26 eV, and at 6.37 eV all of them do, a spread of 0.11 eV. The first polarisation lies at 15° from c and the last along b, 90° apart.", "Up to 13 eV, the mean ε₂, smoothed by 0.1 eV, has peaks of 3.5 at 9.1 eV and 3.7 at 11.8 eV."]}, "run_times": {"this_property": ["HSE06 single point with band energies (12 atoms, 25 k-points, bands at 7 k-points): 21 s on 16 vCPUs (Intel Xeon).", "r²SCAN+rVV10 single point with independent-particle optics (12 atoms, 60 k-points, 30-point k-mesh for the optics, 107 bands, k·p interpolation between the k-points): 60 s on 4 vCPUs (Intel Xeon).", "r²SCAN+rVV10 single point with independent-particle optics (12 atoms, 60 k-points, 1 k-point for the optics, 33 empty bands): 38 s on 4 vCPUs (Intel Xeon).", "Together these used 12 vCPU-minutes."]}}